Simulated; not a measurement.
{"formula": "Ra2HfSe4", "space_group": "I4/mmm", "property": "electric field gradients and quadrupole couplings", "method": {"name": "r²SCAN+rVV10", "program": "dft", "known_error": "In our tests on 74 crystals, 83 quadrupole couplings of various elements lay typically 10% from the measured ones, and within 25% four times in five, though small ones can be far off."}, "notes": ["The gradients are for atoms at rest. Vzz is the tensor's principal value of largest size. A coupling is the size of eQVzz/h, for the isotope's tabulated quadrupole moment Q (Stone, IAEA, INDC(NDS)-0833, 2021). A site's number counts its element's sites in the structure's order.", "Spin–orbit coupling is left out, which can move the gradients at and beside Hf. In our tests it moved some heavy elements' by next to nothing, and Bi's in Bi₂Se₃ by over half.", "We haven't compared a gradient at Ra with measurement, so the known error doesn't cover it.", "The remaining notes are on the crystal's structure and ground state.", "Nearly all the compounds of Ra from which the hull is built are copies of like elements' compounds, so a missing competing phase is likelier than usual.", "With spin–orbit coupling a gap in r²SCAN+rVV10 is usually too narrow, so it needn't be nearer the real one than the gap without."], "caution": "The crystal's structure or ground state is in some doubt; see the notes after the results.", "values": {"sites": {"Ra": {"Vzz_1e21_V_per_m2": -6.08, "asymmetry": 0.0}, "Hf": {"Vzz_1e21_V_per_m2": -2.83, "asymmetry": 0.0, "Vzz_axis": "along c (towards a neighbouring Se)", "isotope": "177Hf", "quadrupole_coupling_size_MHz": 230, "highest_NQR_line_MHz": 49.3}, "Se1": {"Vzz_1e21_V_per_m2": 3.6, "asymmetry": 0.79}, "Se2": {"Vzz_1e21_V_per_m2": 1.45, "asymmetry": 0.0}}}, "structure": {"cell": {"a": 5.169, "c": 16.74}, "sites": [["Ra", "4e", 0, 0, 0.3579], ["Hf", "2a", 0, 0, 0], ["Se", "4c", 0, 0.5, 0], ["Se", "4e", 0, 0, 0.1612]], "relaxed_in": "r²SCAN+rVV10", "starting_structure": "a guess, made by putting other elements into another crystal's structure, with its cell estimated from like compounds, by learned potentials and a fit to DFT's volumes"}, "ground_state": {"method": "r²SCAN+rVV10", "program": "dft", "energy_above_hull_meV_per_atom": 0, "magnetic_order": "none"}, "notes_on_the_results": {"notes": ["The remaining notes are on the crystal's structure and ground state.", "At its size, the gap in r²SCAN+rVV10 is typically 20 to 40% too narrow, by our tests, and can be under half the real one."]}, "run_times": {"this_property": ["r²SCAN+rVV10 single point with electric field gradients (7 atoms, 200 k-points): 27 s on 4 vCPUs (Intel Xeon)."]}}